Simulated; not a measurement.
{"formula": "CaFeSi2O6", "space_group": "C2/c", "property": "relaxed structure and ground state", "method": {"name": "B3LYP", "program": "dft", "in_general": "The crystal is relaxed with density functional theory in a plane-wave PAW code, using B3LYP, a hybrid functional that was fitted to molecules, with a fifth of exact exchange, with spin. DFT starts from a learned potential's guess (PET-MAD or PET-OMat) where that lies near the starting structure, and from the starting structure too where the guess goes far. A few collinear magnetic orders are tried wherever a moment survives, and the relaxation keeps the starting symmetry unless such an order lowers it. All this is at 0 K, for perfectly ordered crystals, without zero-point energy, spin–orbit coupling, a Hubbard U or long-range dispersion forces. Here r²SCAN relaxes each crystal first and searches its magnetic orders. B3LYP then relaxes it again on a coarser k-mesh, and its energy is corrected to the usual mesh by the change that r²SCAN shows between the two. In HSE06, where we tested it, that leaves an error of about 2 meV per atom in an insulator, and up to 20 in a metal. Where both functionals give a crystal no moments and a gap of over 0.15 eV, and r²SCAN shows that the coarser mesh displaces its structure, that is corrected in the same way."}, "values": {"volume_Å3_per_atom": 11.68, "density_g_per_cm3": 3.53, "formation_energy_eV_per_atom": -2.889, "band_gap_eV": 3.84, "least_direct_gap_eV": 3.84, "magnetic_order": "antiferromagnetic", "net_spin_moment_μB_per_formula_unit": 0.0, "largest_atomic_spin_moment_μB": 3.45}, "structure": {"cell": {"a": 9.965, "b": 9.134, "c": 5.328, "beta": 105.64}, "sites": [["Ca", "4e", 0, 0.2055, 0.25], ["Fe", "4e", 0, 0.5943, 0.25], ["Si", "8f", 0.2117, 0.0911, 0.7611], ["O", "8f", 0.1207, 0.4097, 0.1546], ["O", "8f", 0.1352, 0.2437, 0.6782], ["O", "8f", 0.1517, 0.0135, -0.0068]], "relaxed_in": "B3LYP", "starting_structure": "a measured one from the Crystallography Open Database", "before_relaxation": {"space_group": "C2/c", "cell": {"a": 9.845, "b": 9.029, "c": 5.245, "beta": 104.78}, "sites": [["Ca", "4e", 0, 0.1997, 0.25], ["Fe", "4e", 0, 0.5925, 0.25], ["Si", "8f", 0.2122, 0.0924, 0.7675], ["O", "8f", 0.1196, 0.4099, 0.1523], ["O", "8f", 0.1372, 0.2464, 0.6768], ["O", "8f", 0.1499, 0.0197, 0.0074]]}}, "measured": ["Measured at 298 K: a = 9.845 Å, b = 9.029 Å, c = 5.245 Å and β = 104.78° (Redhammer, American Mineralogist, 2006; COD 9010072). The relaxed volume is 3.6% larger. In the measured cell, the relaxed fractional coordinates put every atom within 0.10 Å of its measured place."], "notes_on_the_results": {"notes": ["Relaxed CaFeSi₂O₆: space group C2/c, 20 atoms in the primitive cell, 11.68 Å³ per atom, 3.53 g/cm³", "Neighbours: Ca has 8 O at 2.34 to 2.89 Å. Fe has 6 O (2 at 2.11, 2 at 2.17 and 2 at 2.21 Å) [FeO₆ octahedron, angles 80 to 95°]. Si has 4 O at 1.59 to 1.69 Å [SiO₄ tetrahedron, angles 103 to 118°]. O1 has 1 Si at 1.61 Å, 2 Fe at 2.17 and 2.21 Å and 1 Ca at 2.35 Å. O2 has 1 Si at 1.59 Å, 1 Fe at 2.11 Å and 1 Ca at 2.34 Å. O3 has 2 Si at 1.67 and 1.69 Å (139° apart) and 2 Ca at 2.63 and 2.89 Å. The shortest Ca–Si distance is 3.14 Å, Si–Si 3.14 Å, Fe–Fe 3.17 Å, Ca–Fe 3.23 Å and Fe–Si 3.32 Å.", "Formation energy: −2.889 eV per atom, from fcc Ca (space group Fm-3m), ferromagnetic bcc Fe (space group Im-3m), Si (space group Fd-3m) and O₂ molecules.", "Magnetism: antiferromagnetic, with no net moment. Spins are opposed in half of the Fe–Fe pairs at 3.17 Å. The spins form (1 1 −1) layers 1.4 to 3.1 Å apart, two up and two down. The moments within atomic spheres, whose radii are about 0.4 of each atom's shortest bond and so grow with it, are Fe ±3.45; O1 ±0.05 and 0.00; O2 ±0.03 μB. r²SCAN searched the magnetic orders from 11 collinear starts, and its best with opposed spins was then relaxed in B3LYP too. In B3LYP that lies 1.9 meV per Fe above parallel spins, which is too little to rank them. The hybrid's coarser k-mesh shifts r²SCAN's own difference between the two by 222 meV per Fe, and may shift the hybrid's by much of that. So that difference isn't given as the energy between orders. In r²SCAN itself, the best order with opposed spins lies 87 meV per Fe below parallel spins.", "This order strains the crystal by up to 0.9% and shifts atoms by up to 0.04 Å, which is averaged out in the structure above. Before that averaging, Fe has 6 O at 2.07 to 2.24 Å.", "r²SCAN had relaxed the crystal to 11.23 Å³ per atom.", "Band gap (B3LYP): 3.84 eV, direct. That is in the zone of the magnetic cell, which is twice as large as the crystal's primitive cell and folds its bands. On this structure r²SCAN's gap is 1.12 eV, and direct."]}, "run_times": {"this_calculation": ["r²SCAN single point, 5 runs (20 atoms): from 9 s (60 k-points, light settings) to 61 s (60 k-points, spin-polarised, light settings) on 4 vCPUs (Intel Xeon), summing to 3.3 min.", "r²SCAN single point, 16 runs (spin-polarised): from 14 s (20 atoms, 64 k-points, light settings) to 2.2 min (40 atoms, 96 k-points) on 16 vCPUs, summing to 8.8 min.", "r²SCAN relaxation, 2 runs (spin-polarised): 83 s (20 atoms, 90 k-points, 9 steps) and 2.9 min (40 atoms, 24 k-points, 11 steps) on 16 vCPUs (AMD EPYC).", "B3LYP single point, 4 runs (spin-polarised): from 2.1 min (20 atoms, 32 k-points) to 18 min (40 atoms, 16 k-points) on 16 vCPUs (AMD EPYC), summing to 38 min.", "PBEsol+U single point, 5 runs (spin-polarised): from 6 s (20 atoms, 12 k-points) to 34 s (40 atoms, 8 k-points) on 4 vCPUs (AMD EPYC), summing to 94 s.", "PBEsol+U search for the lowest filling of the orbitals, 2 runs (spin-polarised, light settings): 30 s (20 atoms, 12 k-points) and 5.7 min (40 atoms, 8 k-points) on 4 vCPUs (AMD EPYC).", "B3LYP relaxation, 2 runs (spin-polarised, 11 steps): 20 min (20 atoms, 32 k-points) and 4.8 h (40 atoms, 16 k-points) on 16 vCPUs.", "r²SCAN single point with band energies, 2 runs (40 atoms, 96 k-points, spin-polarised): 2.3 min (bands at 38 k-points) and 3.2 min (bands at 106 k-points) on 16 vCPUs (Intel Xeon).", "B3LYP single point with band energies (40 atoms, 18 k-points, bands at 4 k-points, spin-polarised): 41 min on 16 vCPUs (AMD EPYC).", "Together these used 108 vCPU-hours."]}}